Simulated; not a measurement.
{"formula": "ZrTi6Sn6", "space_group": "P6/mmm", "property": "Bader charges", "method": {"name": "r²SCAN, with Bader's analysis of the density", "program": "our DFT code", "known_error": "In our tests on over 100 crystals, our DFT code's and VASP's mean charges of an element differed by 0.01 e in the median, and by about 0.3 e at most, in perchlorates, where our DFT code's match a calculation with all the electrons."}, "notes": ["Sites are numbered by element in the order of the structure's list, and are given only where an element's atoms differ by 0.05 e or more.", "A Bader charge is not an oxidation state: in a salt it's usually smaller, and in an alloy it also counts how the atoms share the space.", "Our own script averages the atoms' charges, and gives any maximum of the density on a bond between two like atoms of a non-metal or metalloid to those atoms.", "Electrons between the atoms, as in an electride, count as an atom's unless the density has a maximum there.", "The values leave out spin–orbit coupling.", "The remaining notes are on the crystal's structure and ground state.", "r²SCAN can give a metal moments that are too large, or that the real one lacks, and can choose the wrong order."], "values": {"mean_charges_e": {"Zr": 1.33, "Ti": 0.92, "Sn": -1.14}, "charges_of_unlike_sites_e": {"Sn1": -1.41, "Sn2": -0.74, "Sn3": -1.27}, "mean_basin_volumes_Å3": {"Zr": 17.8, "Ti": 12.7, "Sn": 28.6}}, "structure": {"cell": {"a": 5.67, "c": 9.535}, "sites": [["Zr", "1a", 0, 0, 0], ["Ti", "6i", 0.5, 0, 0.2466], ["Sn", "2c", "1/3", "2/3", 0], ["Sn", "2d", "1/3", "2/3", 0.5], ["Sn", "2e", 0, 0, 0.314]], "relaxed_in": "r²SCAN", "starting_structure": "a calculated one from the Alexandria database"}, "ground_state": {"method": "r²SCAN", "program": "our DFT code", "energy_above_hull_meV_per_atom": 0, "magnetic_order": "antiferromagnetic"}, "run_times": {"this_property": ["Our DFT code, r²SCAN single point with Bader charges (26 atoms, 243 k-points, spin-polarised): 50 s on 16 vCPUs (AMD EPYC)."]}}